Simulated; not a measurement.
{"formula": "Na5Fe3F14", "space_group": "P4/mnc", "property": "magnetic ground state among collinear orders", "method": {"name": "r²SCAN+U (U = 2.5 eV on Fe)", "program": "dft", "known_error": "On oxides and halides with a U in our tests, it told rightly whether a magnet has a net moment or is an antiferromagnet in 158 of 184, missed measured ordered moments by 0.3 μB on average, and gave an order to 10 of 11 that really have none. Its competing phases and elements may have used any of our builds. Put on one zero, their energies agreed within 0.13 meV per atom in nine of ten, but about one magnetic run in fifty ended in another state."}, "notes": ["The moments are spins alone, and a site's is that within a sphere whose radius is about 0.4 of its atom's shortest bond.", "A label such as Fe1 counts that element's sites, in the structure's order.", "In our tests on five chlorides and bromides, the gap in r²SCAN with a U was up to 1.5 eV too narrow. We have tested no fluoride, whose gap may be several eV too narrow."], "caution": "Some of these results are doubtful; see the notes after them.", "values": {"magnetic_order": "ferrimagnetic", "kind_of_order_is_decided_in_this_method": false, "net_moment_μB_per_formula_unit": 5.0, "magnetisation_T": 0.21, "site_moments_μB": {"Fe1": -4.05, "Fe2": 4.07, "F1": -0.11, "F3": 0.1}}, "measured": ["Measured on Na5Fe3F14 (γ, P42212): saturation moment per atom 0.226 μB (powder, extrapolated to 0 K).", "Measured on Na5Fe3F14 (chiolite): saturation moment per atom 0.226 μB (4.2 K).", "Measured on Na5Fe3F14 (chiolite type): saturation moment per atom 0.226 μB."], "structure": {"cell": {"a": 7.276, "c": 10.432}, "sites": [["Na", "2a", 0, 0, 0], ["Na", "8g", 0.2192, 0.7192, 0.25], ["Fe", "2b", 0, 0, 0.5], ["Fe", "4c", 0, 0.5, 0], ["F", "4e", 0, 0, 0.317], ["F", "8h", 0.2523, 0.593, 0], ["F", "16i", 0.0434, 0.3135, 0.1274]], "relaxed_in": "r²SCAN+U (U = 2.5 eV on Fe)", "starting_structure": "a calculated one from the Materials Project"}, "ground_state": {"method": "r²SCAN+U", "program": "dft", "energy_above_hull_meV_per_atom": 14}, "notes_on_the_results": {"notes": ["By their coarse meshes of k-points, the list's energies can be several meV off.", "The runs in the list of orders had another structure, spin state or filling of the orbitals than the ground state, so their energies don't measure the coupling of its spins.", "The crystal's relaxation began in space group P4_22_12 with 44 atoms in the primitive cell, and ended within 0.03 Å of the higher symmetry of space group P4/mnc.", "Another structure of this formula, a measured one (COD 1507764) in space group P2_1/c, lies 5 meV per atom below the crystal.", "The magnetic order is undecided, since the lowest states are too close to rank with confidence. One of them has opposed spins and no net moment, and the values are for another. Spins are opposed in all of the Fe1–Fe2 pairs at 3.64 Å and in none of the Fe2–Fe2 pairs at 5.14 Å.", "This is the lowest state found from 26 collinear starts. The list's distances and energies, per Fe, are from rougher runs with fewer k-points, on one structure from earlier in the search, far from the final one. With the two compared states relaxed and with the full k-points, this state lies 49 meV per Fe below parallel spins. The list leaves out further states, from −60 up.", "Parallel spins gain 179 meV per Fe by a distortion that changes the crystal's symmetry, to which an opposed order led, and the comparison allows for that."]}}